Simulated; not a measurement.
{"formula": "Nb7Ga3", "space_group": "C2/m", "property": "optical response and colour of a metal", "method": {"name": "r²SCAN", "program": "dft", "known_error": "In our tests on 21 metals, its reflectance near 633 nm missed the measured one by 4 percentage points in the median, but by 19 to 28 in copper, TiN and AuAl₂, and in an earlier test by 38 in VN."}, "notes": ["The spectrum is that of independent particles, without local fields or spin–orbit coupling. The free electrons' damping isn't calculated, but taken as 0.1 eV. The transitions between bands are smeared by 0.1 eV, and their lifetimes, which would smooth peaks and dips, are left out.", "A reflectance is a flat surface's at normal incidence, and the colour is that of its mirror reflection in daylight. They and ε are means over polarisations. The film is free-standing and has that mean ε, and the sunlight is AM1.5G. The sphere is far smaller than the wavelength, and a value for a range is a mean over photon energy.", "The lowest plasmon is taken as the first energy at which ε₁ rises through zero with an ε₂ under 2, or under 5 if that zero is sharp. The strongest peak of energy loss can lie far higher. Over 8 eV ε₁ often grazes zero, so the plasmon can be many eV wide, and another zero could have counted. Its energy hasn't been tested against measurement."], "values": {"unscreened_plasma_energy_of_free_electrons_eV": 2.9, "least_unscreened_plasma_energy_over_polarisations_eV": 2.65, "polarisation_of_plasmon_and_onset": "in the direction in which the crystal conducts best", "lowest_plasmon_eV": 19.79, "interband_onset_eV": null, "reflectance_percent": {"450 nm": 55, "550 nm": 57, "633 nm": 59, "650 nm": 60}, "permittivity_at_633_nm": {"ε1": 0.09, "ε2": 29}, "interband_ε2": {"0.5 eV": 68, "0.75 eV": 59, "1 eV": 49, "1.25 eV": 42, "1.5 eV": 40, "2 eV": 28, "3 eV": 20, "5 eV": 11}, "colour_CIELAB": {"L*": 81, "a*": 0, "b*": 2, "C*": 2}, "sunlight_absorbed_by_an_opaque_piece_percent": 39, "daylight_through_a_10_nm_film_percent": 16, "width_of_hyperbolic_range_eV": 0.0, "absorption_of_a_small_sphere_in_water_um2_per_um3": {"400 to 700 nm": 11, "700 to 1350 nm": 3.4}, "mean_interband_ε2_from_800_to_2500_nm": 51}, "structure": {"cell": {"a": 14.436, "b": 4.513, "c": 5.558, "beta": 109.77}, "sites": [["Nb", "2a", 0, 0, 0], ["Nb", "4i", 0.1982, 0, 0.7423], ["Nb", "4i", 0.3952, 0, 0.6182], ["Nb", "4i", 0.3982, 0, 0.1173], ["Ga", "2c", 0, 0, 0.5], ["Ga", "4i", 0.1982, 0, 0.2309]], "relaxed_in": "r²SCAN", "starting_structure": "a calculated one from the Alexandria database"}, "ground_state": {"method": "r²SCAN", "program": "dft", "energy_above_hull_meV_per_atom": 75, "magnetic_order": "none"}, "notes_on_the_results": {"notes": ["The free electrons' plasma energy is 2.90 eV (3.0 along b, 3.0 nearly perpendicular to the ab plane and 2.7 at 4° from a). The plasmon is given for light polarised in the direction in which the crystal conducts best. That polarisation's ε₁ first rises through zero at 0.44 eV, but with an ε₂ of 78 that is too damped to count as a plasmon. The lowest zero that is sharp, or has little loss, is the plasmon at 19.79 eV.", "For light polarised in the direction in which the crystal conducts best, the ε₂ of the transitions between bands is already over 1 at 0.3 eV, the lowest energy that is looked at, so no onset is given. A clear window, in which it stays under 1 just above the plasmon, is looked for only where the plasmon lies under 5 eV.", "At 633 nm, by axis, ε is −2.8 + 29i at 13° from a, 1.4 + 29i along b and 1.7 + 28i at 33° from c. Depending on the polarisation, the reflectance runs from 58 to 61%, a contrast of 3 points.", "The absorption of a small sphere of it in water has no strong, clear peak between 0.5 and 5 eV, but rises to 49 μm² per μm³ by 5 eV. The sphere's plasmon needs ε₁ near −3.5 and a small ε₂.", "From 1.65 eV to 2.89 eV, ε₁ is negative for one polarisation and positive for another, and that is the widest of several such stretches. But to count as hyperbolic it has to be larger in size than ε₂ in both, and no such range is 0.05 eV wide. Within that stretch it comes nearest at 2.38 eV, where ε is −1.9 + 24i along a and 2.1 + 26i along b."]}, "run_times": {"this_property": ["r²SCAN single point with independent-particle optics (10 atoms, 360 k-points, 180-point k-mesh for the optics, 153 bands, k·p interpolation between the k-points): 40 s on 16 vCPUs (AMD EPYC)."]}}